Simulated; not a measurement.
{"formula": "RbTcH2Br8", "space_group": "C2/m", "property": "band gap", "method": {"name": "HSE06, without phonons or spin–orbit coupling", "program": "dft", "known_error": "In our tests HSE06 left no gap in two magnets that are measured to have one of about 1 eV or more."}, "notes": ["The calculation keeps the crystal's symmetry, so it could miss a gap that needs orbitals or charges to order, or atoms to pair.", "Spin–orbit coupling, which is left out, can open a gap in a partly filled 4d or 5d shell.", "The remaining notes are on the crystal's structure and ground state.", "Without a U, r²SCAN+rVV10 can turn an insulating oxide or halide with moments into a metal.", "r²SCAN+rVV10 can give a metal moments that are too large, or that the real one lacks, and can choose the wrong order."], "caution": "The crystal's structure or ground state is in some doubt; see the notes after the results.", "structure": {"cell": {"a": 10.813, "b": 6.966, "c": 9.245, "beta": 102.9}, "sites": [["Rb", "2a", 0, 0, 0], ["Tc", "2c", 0, 0, 0.5], ["H", "4i", 0.2876, 0, 0.7725], ["Br", "4i", 0.2339, 0, 0.514], ["Br", "4i", 0.3213, 0, 0.9342], ["Br", "8j", 0.0299, 0.2535, 0.6937]], "relaxed_in": "r²SCAN+rVV10", "starting_structure": "a calculated one from the Alexandria database"}, "values": {"band_gap_eV": 0.0}, "ground_state": {"method": "r²SCAN+rVV10", "program": "dft", "energy_above_hull_meV_per_atom": 62, "band_gap_eV": 0.0, "magnetic_order": "ferromagnetic", "kind_of_order_is_decided_in_this_method": false}, "notes_on_the_results": {"notes": ["It isn't counted as a half-metal in HSE06: the minority spin has a gap of 2.18 eV, but the Fermi level lies at or beyond its lower edge.", "The remaining notes are on the crystal's structure and ground state.", "The crystal's relaxation began in space group P-1 with 12 atoms in the primitive cell, and ended within 0.03 Å of the higher symmetry of space group C2/m.", "The crystal's strongest bonds, judged by their lengths, formed layers before its relaxation, and now form a three-dimensional network.", "Started from a learned potential's guess instead, DFT relaxes the crystal into another form, with space group P-1 and 27.27 Å³ per atom, which is 6 meV per atom lower, and which the energy above the hull doesn't count.", "The magnetic order is undecided, since the lowest states are too close to rank with confidence.", "The ground state's Fermi level lies about 0.6 eV below a gap of about 0.7 eV, with 1 hole between them for every 12 atoms."]}, "run_times": {"this_property": ["HSE06 single point with band energies, 2 runs (12 atoms, 60 k-points, bands at 10 k-points, spin-polarised): 56 to 72 s each on 32 vCPUs (Intel Xeon).", "PBEsol+U single point, 6 runs (12 atoms, 12 k-points, spin-polarised): 10 to 13 s each on 4 vCPUs (Intel Xeon), summing to 68 s.", "PBEsol+U search for the lowest filling of the orbitals (12 atoms, 12 k-points, spin-polarised, light settings): 11 s on 4 vCPUs (Intel Xeon).", "Together these used 74 vCPU-minutes."]}}